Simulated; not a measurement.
{"formula": "Ag7Zn2InSb2", "space_group": "Cmmm", "property": "relaxed structure and formation energy", "method": {"name": "r²SCAN", "program": "dft", "known_error": "On alloys and other crystals with few anions or none in our tests, it missed measured formation enthalpies by 0.05 eV per atom and volumes by 1.5% on average. Its competing phases and elements may have used any of our builds. Put on one zero, their energies agreed within 0.13 meV per atom in nine of ten, but about one magnetic run in fifty ended in another state."}, "notes": ["A learned potential took the relaxation's first steps, and DFT finished it. No distortion of lower symmetry was looked for, except any that an order of spins or orbitals brings, so the crystal may be unstable against one.", "The values with spin–orbit coupling rest on a further run, with no atom moved. All the others leave it out.", "The hull is built from a list of measured and predicted phases of these elements, in the same method. Most of those were relaxed by a learned potential and then loosely by DFT, which in a few left the potential's cell as it was.", "In our tests the cohesive energies of 22 transition metals missed by 0.4 eV per atom on average, and a compound carries its elements' errors in proportion.", "The states at the Fermi level are averaged over about 0.1 eV.", "A label such as Ag1 counts that element's sites, in the structure's order.", "Our list of phases has no other structure of this formula, so none was compared."], "values": {"formation_energy_eV_per_atom": 0.051, "energy_above_hull_meV_per_atom": 119, "cohesive_energy_eV_per_atom": 2.49, "band_gap_eV": 0.0, "states_at_fermi_level_per_eV_per_atom": 0.26, "unenhanced_sommerfeld_coefficient_mJ_per_K2_per_mol_of_atoms": 0.62, "density_g_per_cm3": 8.97, "volume_Å3_per_atom": 19.19, "magnetic_order": "none", "formation_energy_with_spin_orbit_eV_per_atom": 0.052, "band_gap_with_spin_orbit_eV": 0.0, "states_at_fermi_level_with_spin_orbit_per_eV_per_atom": 0.26, "dimensions_of_bonding": 3, "is_polar": false, "nearest_neighbours_Å": {"Ag–Ag": 2.75, "Ag–Zn": 2.75, "Ag–Sb": 2.83, "Ag–In": 2.94}, "neighbours": {"Ag1": "4 In (2 at 2.94 and 2 at 2.99 Å) and 8 Ag at 2.98 Å [cuboctahedron]", "Ag2": "4 Ag (1 at 2.75, 2 at 2.99 and 1 at 3.13 Å), 2 Zn at 2.75 Å and 2 Sb at 2.83 Å", "Ag3": "6 Ag (2 at 2.94, 2 at 2.98 and 2 at 2.99 Å), 2 Zn at 2.94 Å, 2 Sb at 2.96 Å and 2 In at 2.98 Å [cuboctahedron]", "Zn": "6 Ag (2 at 2.75 and 4 at 2.94 Å) and 4 Sb (2 at 2.94 and 2 at 2.99 Å)", "In": "12 Ag (2 at 2.94, 8 at 2.98 and 2 at 2.99 Å) [cuboctahedron]", "Sb": "6 Ag (2 at 2.83 and 4 at 2.96 Å) and 4 Zn (2 at 2.94 and 2 at 2.99 Å)"}, "lowest_mixture_of_other_formulas": [{"formula": "Ag2Zn", "space_group": "P-62m", "share_of_atoms": 0.375, "formation_energy_eV_per_atom": -0.038, "structure_is_from": "Alexandria"}, {"formula": "Ag", "share_of_atoms": 0.333}, {"formula": "InSb", "space_group": "F-43m", "share_of_atoms": 0.167, "formation_energy_eV_per_atom": -0.249, "structure_is_from": "the Materials Project"}, {"formula": "ZnSb2", "space_group": "P2_1/c", "share_of_atoms": 0.125, "formation_energy_eV_per_atom": -0.097, "structure_is_by_analogy": true}], "energy_above_that_mixture_meV_per_atom": 119}, "structure": {"cell": {"a": 5.874, "b": 5.971, "c": 13.129}, "sites": [["Ag", "2a", 0, 0, 0], ["Ag", "4h", 0.2337, 0, 0.5], ["Ag", "8m", 0.25, 0.25, 0.161], ["Zn", "4k", 0, 0, 0.3181], ["In", "2b", 0.5, 0, 0], ["Sb", "4l", 0, 0.5, 0.3204]], "relaxed_in": "r²SCAN", "before_relaxation": {"source": "a calculated one from the Alexandria database", "space_group": "Cmmm", "cell": {"a": 5.958, "b": 6.01, "c": 13.249}, "sites": [["Ag", "2a", 0, 0, 0], ["Ag", "4h", 0.2342, 0, 0.5], ["Ag", "8m", 0.25, 0.25, 0.1614], ["Zn", "4k", 0, 0, 0.3178], ["In", "2b", 0.5, 0, 0], ["Sb", "4l", 0, 0.5, 0.32]]}}, "notes_on_the_results": {"notes": ["The formation energy is relative to fcc Ag, hcp Zn, tetragonal In and rhombohedral Sb.", "No lower state came from starting with parallel or opposed spins."]}, "run_times": {"relaxation_and_ground_state": ["The learned potential PET-MAD, first guess at the structure, which DFT may not use (12 atoms): 12 s on 4 vCPUs (Intel Xeon).", "r²SCAN single point, 6 runs (12 atoms): from 12 s (144 k-points, light settings) to 35 s (144 k-points, spin-polarised, light settings) on 4 vCPUs, summing to 2.2 min.", "r²SCAN single point, 6 runs: from 8 s (12 atoms, 432 k-points) to 51 s (24 atoms, 72 k-points, spin-polarised, light settings) on 16 vCPUs, summing to 2.5 min.", "r²SCAN relaxation, 2 runs (12 atoms): 11 s (196 k-points, 5 steps) and 21 s (432 k-points, 4 steps) on 16 vCPUs (Intel Xeon).", "r²SCAN single point with band energies (12 atoms, 196 k-points, bands at 200 k-points): 25 s on 16 vCPUs (Intel Xeon).", "r²SCAN single point with density of states (12 atoms, 147 k-points, 1,176-point k-mesh for the density of states): 24 s on 16 vCPUs (Intel Xeon).", "r²SCAN+SOC single point with density of states (12 atoms, 147 k-points, 1,176-point k-mesh for the density of states): 78 s on 16 vCPUs (Intel Xeon).", "Together these used 92 vCPU-minutes."]}}